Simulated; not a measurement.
{"formula": "Sr3Ga4", "space_group": "Cmcm", "property": "Bader charges", "method": {"name": "r²SCAN, with Bader's analysis of the density", "program": "our DFT code", "known_error": "In our tests on over 100 crystals, our DFT code's and VASP's mean charges of an element differed by 0.01 e in the median, and by about 0.3 e at most, in perchlorates, where our DFT code's match a calculation with all the electrons."}, "notes": ["Sites are numbered by element in the order of the structure's list, and are given only where an element's atoms differ by 0.05 e or more.", "A Bader charge is not an oxidation state: in a salt it's usually smaller, and in an alloy it also counts how the atoms share the space.", "Our own script averages the atoms' charges, and gives any maximum of the density on a bond between two like atoms of a non-metal or metalloid to those atoms.", "Electrons between the atoms, as in an electride, count as an atom's unless the density has a maximum there."], "values": {"mean_charges_e": {"Sr": 1.27, "Ga": -0.95}, "charges_of_unlike_sites_e": {"Ga1": -0.79, "Ga2": -1.21, "Ga3": -0.91}, "mean_basin_volumes_Å3": {"Sr": 21.9, "Ga": 31.6}}, "structure": {"cell": {"a": 4.407, "b": 11.757, "c": 14.835}, "sites": [["Sr", "4c", 0, 0.0141, 0.25], ["Sr", "8f", 0, 0.2812, 0.6003], ["Ga", "4a", 0, 0, 0], ["Ga", "4c", 0, 0.3085, 0.25], ["Ga", "8f", 0, 0.43, 0.0927]], "relaxed_in": "r²SCAN", "starting_structure": "a calculated one from the Alexandria database"}, "ground_state": {"method": "r²SCAN", "program": "our DFT code", "energy_above_hull_meV_per_atom": 122, "magnetic_order": "none"}, "notes_on_the_results": {"notes": ["The remaining notes are on the crystal's structure and ground state.", "Another structure of this formula, one from Alexandria in space group Immm, lies 109 meV per atom below the crystal."]}, "run_times": {"this_property": ["Our DFT code, r²SCAN single point with Bader charges (14 atoms, 288 k-points): 40 s on 16 vCPUs (Intel Xeon)."]}}